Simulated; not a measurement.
{"formula": "Zr6PdP2", "space_group": "P-62m", "property": "optical response and colour of a metal", "method": {"name": "r²SCAN", "program": "dft", "known_error": "In our tests on 21 metals, its reflectance near 633 nm missed the measured one by 4 percentage points in the median, but by 19 to 28 in copper, TiN and AuAl₂, and in an earlier test by 38 in VN."}, "notes": ["The spectrum is that of independent particles, without local fields or spin–orbit coupling. The free electrons' damping isn't calculated, but taken as 0.1 eV. The transitions between bands are smeared by 0.1 eV, and their lifetimes, which would smooth peaks and dips, are left out.", "A reflectance is a flat surface's at normal incidence, and the colour is that of its mirror reflection in daylight. They and ε are means over polarisations. The film is free-standing and has that mean ε, and the sunlight is AM1.5G. The sphere is far smaller than the wavelength, and a value for a range is a mean over photon energy.", "The lowest plasmon is taken as the first energy at which ε₁ rises through zero with an ε₂ under 2, or under 5 if that zero is sharp. The strongest peak of energy loss can lie far higher. Over 8 eV ε₁ often grazes zero, so the plasmon can be many eV wide, and another zero could have counted. Its energy hasn't been tested against measurement."], "values": {"unscreened_plasma_energy_of_free_electrons_eV": 3.22, "least_unscreened_plasma_energy_over_polarisations_eV": 2.47, "polarisation_of_plasmon_and_onset": "along c", "lowest_plasmon_eV": 17.83, "interband_onset_eV": null, "reflectance_percent": {"450 nm": 53, "550 nm": 58, "633 nm": 56, "650 nm": 58}, "permittivity_at_633_nm": {"ε1": -0.06, "ε2": 22}, "interband_ε2": {"0.5 eV": 74, "0.75 eV": 38, "1 eV": 37, "1.25 eV": 36, "1.5 eV": 31, "2 eV": 22, "3 eV": 13, "5 eV": 11}, "plasmonic_quality_−ε1/ε2_at_633_nm": 0.0, "colour_CIELAB": {"L*": 80, "a*": -1, "b*": 5, "C*": 5}, "sunlight_absorbed_by_an_opaque_piece_percent": 41, "daylight_through_a_10_nm_film_percent": 21, "width_of_hyperbolic_range_eV": 0.0, "absorption_of_a_small_sphere_in_water_um2_per_um3": {"400 to 700 nm": 15, "700 to 1350 nm": 4.0}, "mean_interband_ε2_from_800_to_2500_nm": 39}, "structure": {"cell": {"a": 7.417, "c": 3.654}, "sites": [["Zr", "3f", 0.4172, 0, 0], ["Zr", "3g", 0.7377, 0, 0.5], ["Pd", "1a", 0, 0, 0], ["P", "2d", "1/3", "2/3", 0.5]], "relaxed_in": "r²SCAN", "starting_structure": "a calculated one from the Alexandria database"}, "ground_state": {"method": "r²SCAN", "program": "dft", "energy_above_hull_meV_per_atom": 87, "magnetic_order": "none"}, "notes_on_the_results": {"notes": ["The free electrons' plasma energy is 3.22 eV (2.5 across c and 4.3 along c). The plasmon is given for light polarised along c, where the crystal conducts best. That polarisation's ε₁ first rises through zero at 0.95 eV, but with an ε₂ of 37 that is too damped to count as a plasmon. The lowest zero that is sharp, or has little loss, is the plasmon at 17.83 eV.", "For light polarised along c, the ε₂ of the transitions between bands is already over 1 at 0.3 eV, the lowest energy that is looked at, so no onset is given. A clear window, in which it stays under 1 just above the plasmon, is looked for only where the plasmon lies under 5 eV.", "At 633 nm, by axis, ε is 3.8 + 23i across c and −7.7 + 19i along c. Depending on the polarisation, it reflects 54% across c and 62% along c, a contrast of 8 points.", "The absorption of a small sphere of it in water has no strong, clear peak between 0.5 and 5 eV, but rises to 46 μm² per μm³ by 5 eV. The sphere's plasmon needs ε₁ near −3.5 and a small ε₂.", "From 1.11 eV to 2.53 eV, ε₁ is negative for one polarisation and positive for another, and that is the widest of several such stretches. But to count as hyperbolic it has to be larger in size than ε₂ in both, and no such range is 0.05 eV wide. Within that stretch it comes nearest at 1.64 eV, where ε is 6.4 + 27i across c and −8.8 + 31i along c."]}, "run_times": {"this_property": ["r²SCAN single point with independent-particle optics (9 atoms, 432 k-points, 138 bands, k·p interpolation between the k-points): 1.9 min on 4 vCPUs (Intel Xeon)."]}}